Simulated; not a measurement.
{"material": "amorphous Al₂Be₂O₅ on monolayer MoS₂", "family": "amorphous insulators on monolayer channels", "design": {"channel": "MoS2", "host": "Al", "guest": "Be", "share": 0.5, "nitrogen": 0}, "what": "one cell of amorphous Al₂Be₂O₅", "formula": "Al30Be30O75", "method": "Quenched from the melt with the learned potential PET-MAD, which also gave the vibrations, and relaxed with its cell in r²SCAN (our DFT code). The gap with vibrations is from one snapshot, so its difference from the gap at rest is noisy. A gap is at Γ. It passes over one filled level for every 20 anions, and up to as many empty ones that are spread over fewer than ten atoms. The optical permittivity is from r²SCAN in VASP.", "check_against_measurements": {"summary": "This method failed its check, against 20 barriers for holes by photoemission on MoS₂ and WS₂ of one or more layers. A change of insulator was 1.31 eV off (root mean square), where 0.5 was allowed and predicting no change gives 1.28. The values were 1.0 eV off, and the worst, one each of TiO₂ and ZnO, 2.5 eV. Three changes of channel on silica were 0.95 eV off, against 0.57. Six conduction edges by internal photoemission were from 0.4 eV too low to 1.4 eV too high. These figures are from before hydrogen was tethered to the anions in the melt. The channel's gap, which the barrier for electrons subtracts, is unchecked, as are the density, the permittivity and the bonds.", "properties": {}}, "caveats": ["By our own rule, a cell is partly crystallised if its cations' strongest Bragg peak is over half a perfect crystal's. Glassy ones have 0.15 to 0.4 of it, and some lie between.", "The hybrid's gaps of these glasses can miss those of real films by about 2 eV either way. Silica's is 9.9 eV against a measured 8.9 (Afanas'ev and Stesmans, 2000)."], "quench_ps": 14.4, "partly_crystallised": false, "density_g_cm3": 2.592, "optical_permittivity_zz": 2.573, "gap_ev": {"r2scan": 4.758, "hse06": 5.853, "dielectric_dependent_pbe0": 7.975, "dielectric_dependent_pbe0_with_vibrations": 7.62}, "cations": {"Al": {"anions_around": 4.3, "median_bond_angstrom": 1.782}, "Be": {"anions_around": 3.567, "median_bond_angstrom": 1.606}}, "largest_force_left_ev_angstrom": 0.024, "structure_from_learned_potential": {"lattice_angstrom": [[11.362, 0.0, 0.0], [0.0, 11.362, 0.0], [0.0, 0.0, 11.362]], "sites_fractional": [["Al", 0.3909, 0.1495, 0.3148], ["O", 0.875, 0.9654, 0.7326], ["O", 0.9105, 0.5272, 0.6222], ["Al", 0.1863, 0.4382, 0.586], ["O", 0.1085, 0.2143, 0.3847], ["O", 0.5244, 0.0704, 0.3506], ["O", 0.9912, 0.0935, 0.5633], ["O", 0.7679, 0.1405, 0.6102], ["Al", 0.643, 0.4172, 0.7117], ["Al", 0.3189, 0.0761, 0.7085], ["O", 0.693, 0.8334, 0.1142], ["O", 0.1004, 0.845, 0.195], ["O", 0.1358, 0.5702, 0.6482], ["O", 0.6981, 0.567, 0.7244], ["Al", 0.615, 0.7421, 0.2162], ["O", 0.718, 0.6289, 0.2352], ["O", 0.3932, 0.1885, 0.6441], ["Al", 0.5857, 0.5293, 0.4714], ["Be", 0.4342, 0.5211, 0.6189], ["O", 0.4886, 0.6737, 0.1638], ["O", 0.5171, 0.3969, 0.8116], ["O", 0.1969, 0.4344, 0.04], ["Al", 0.5335, 0.9364, 0.4225], ["Al", 0.0841, 0.9736, 0.5513], ["Be", 0.3997, 0.2949, 0.5622], ["Al", 0.3847, 0.7452, 0.7872], ["Al", 0.2057, 0.764, 0.9412], ["Al", 0.2087, 0.5688, 0.3472], ["O", 0.337, 0.42, 0.6006], ["Be", 0.84, 0.0886, 0.2031], ["Al", 0.6479, 0.1373, 0.2861], ["O", 0.0722, 0.2814, 0.1568], ["Al", 0.0629, 0.7108, 0.2576], ["O", 0.8105, 0.744, 0.631], ["Be", 0.1269, 0.7846, 0.4867], ["O", 0.2529, 0.7601, 0.5676], ["Be", 0.1988, 0.3102, 0.3609], ["O", 0.2435, 0.1031, 0.841], ["O", 0.2202, 0.9979, 0.6142], ["Al", 0.8904, 0.8083, 0.7481], ["Be", 0.8946, 0.0877, 0.6641], ["O", 0.186, 0.4352, 0.4229], ["Be", 0.5311, 0.9142, 0.7307], ["Al", 0.852, 0.5559, 0.1619], ["Be", 0.1953, 0.6867, 0.6731], ["Be", 0.8322, 0.2991, 0.3248], ["Be", 0.8894, 0.7991, 0.5356], ["O", 0.6382, 0.9937, 0.7385], ["O", 0.0939, 0.0632, 0.2004], ["O", 0.8982, 0.3193, 0.4646], ["O", 0.0855, 0.2683, 0.8829], ["Be", 0.2439, 0.237, 0.8867], ["Al", 0.4335, 0.3642, 0.2908], ["O", 0.788, 0.0837, 0.9072], ["O", 0.089, 0.3187, 0.6256], ["O", 0.3698, 0.7548, 0.947], ["O", 0.0322, 0.0619, 0.9594], ["Be", 0.0095, 0.5624, 0.7183], ["O", 0.3125, 0.0232, 0.2891], ["O", 0.3957, 0.9333, 0.715], ["O", 0.9192, 0.2101, 0.7518], ["Al", 0.9328, 0.3367, 0.125], ["Be", 0.7726, 0.927, 0.174], ["O", 0.5496, 0.4336, 0.5874], ["O", 0.1138, 0.6818, 0.4028], ["O", 0.2255, 0.7529, 0.786], ["O", 0.8883, 0.9721, 0.1282], ["Be", 0.8652, 0.4183, 0.5611], ["O", 0.662, 0.9558, 0.5077], ["Be", 0.3175, 0.8984, 0.5937], ["Al", 0.1755, 0.9626, 0.2826], ["Be", 0.046, 0.181, 0.2542], ["O", 0.6034, 0.8216, 0.3439], ["Be", 0.3213, 0.4808, 0.0728], ["Be", 0.7621, 0.2491, 0.5104], ["O", 0.8361, 0.4089, 0.2261], ["O", 0.3233, 0.236, 0.0203], ["Al", 0.6539, 0.6972, 0.7915], ["O", 0.8481, 0.6453, 0.0235], ["O", 0.4089, 0.2734, 0.4217], ["O", 0.3938, 0.5911, 0.7429], ["O", 0.7148, 0.1393, 0.1458], ["O", 0.7361, 0.5776, 0.4772], ["O", 0.6114, 0.6701, 0.9458], ["O", 0.6974, 0.2906, 0.8084], ["O", 0.8595, 0.267, 0.0072], ["Be", 0.7829, 0.2471, 0.7122], ["O", 0.9261, 0.6427, 0.27], ["Al", 0.4711, 0.6567, 0.0118], ["Al", 0.3817, 0.4633, 0.8319], ["Al", 0.3797, 0.7251, 0.4748], ["Be", 0.7344, 0.9033, 0.3978], ["O", 0.9761, 0.4878, 0.0726], ["Al", 0.9786, 0.5954, 0.9344], ["O", 0.2809, 0.2782, 0.2566], ["O", 0.261, 0.3697, 0.833], ["O", 0.9696, 0.687, 0.8028], ["Al", 0.9375, 0.1706, 0.9086], ["Be", 0.4354, 0.5792, 0.2607], ["O", 0.5338, 0.7794, 0.7487], ["Al", 0.7188, 0.1868, 0.0], ["O", 0.0313, 0.4805, 0.8364], ["O", 0.8346, 0.8067, 0.4127], ["O", 0.5649, 0.2253, 0.9814], ["Al", 0.2162, 0.2935, 0.1159], ["O", 0.1302, 0.9105, 0.4195], ["O", 0.5232, 0.4882, 0.3365], ["O", 0.4021, 0.5235, 0.9773], ["Al", 0.7398, 0.7481, 0.9947], ["Be", 0.1554, 0.0252, 0.9127], ["O", 0.4891, 0.2369, 0.2048], ["O", 0.1138, 0.6519, 0.9974], ["Al", 0.0412, 0.9646, 0.0889], ["O", 0.7628, 0.805, 0.8521], ["O", 0.9052, 0.1964, 0.2561], ["Be", 0.4566, 0.2282, 0.0662], ["O", 0.7497, 0.9977, 0.2937], ["O", 0.3432, 0.6464, 0.3486], ["Be", 0.1125, 0.5373, 0.0886], ["Be", 0.7932, 0.6046, 0.6183], ["Be", 0.0368, 0.2892, 0.7532], ["Al", 0.0227, 0.2357, 0.5074], ["Be", 0.7578, 0.9915, 0.8124], ["O", 0.7579, 0.3525, 0.6149], ["Be", 0.5761, 0.2919, 0.8663], ["O", 0.4106, 0.8764, 0.4877], ["Al", 0.8017, 0.663, 0.3639], ["O", 0.712, 0.243, 0.381], ["O", 0.0152, 0.833, 0.5841], ["O", 0.3636, 0.4751, 0.1992], ["O", 0.1602, 0.9047, 0.9802], ["O", 0.4813, 0.63, 0.5344], ["Be", 0.6841, 0.031, 0.6154], ["O", 0.147, 0.5874, 0.2091], ["Be", 0.1354, 0.4024, 0.8918]]}, "structure_after_r2scan": {"lattice_angstrom": [[11.516, -0.113, 0.097], [-0.113, 11.087, -0.087], [0.097, -0.087, 11.444]], "sites_fractional": [["Al", 0.3958, 0.1436, 0.3098], ["O", 0.8778, 0.9676, 0.7365], ["O", 0.9078, 0.5334, 0.6174], ["Al", 0.1862, 0.4416, 0.5834], ["O", 0.1054, 0.2099, 0.3882], ["O", 0.5277, 0.0645, 0.3439], ["O", 0.9949, 0.095, 0.5702], ["O", 0.7753, 0.1402, 0.6119], ["Al", 0.6381, 0.4153, 0.7075], ["Al", 0.3207, 0.0779, 0.7095], ["O", 0.6947, 0.8302, 0.1159], ["O", 0.0969, 0.845, 0.1952], ["O", 0.133, 0.5744, 0.6476], ["O", 0.695, 0.5687, 0.7218], ["Al", 0.6163, 0.7364, 0.2165], ["O", 0.7182, 0.6239, 0.2332], ["O", 0.3985, 0.1903, 0.645], ["Al", 0.5805, 0.5295, 0.4694], ["Be", 0.4309, 0.5216, 0.6189], ["O", 0.4886, 0.6745, 0.1623], ["O", 0.5151, 0.3932, 0.8111], ["O", 0.1957, 0.4332, 0.0383], ["Al", 0.5379, 0.933, 0.4228], ["Al", 0.0892, 0.9773, 0.5519], ["Be", 0.4005, 0.2949, 0.5592], ["Al", 0.3853, 0.7499, 0.7863], ["Al", 0.2069, 0.7629, 0.9393], ["Al", 0.2078, 0.5676, 0.3393], ["O", 0.3335, 0.4205, 0.5964], ["Be", 0.8432, 0.0871, 0.2008], ["Al", 0.6569, 0.1295, 0.292], ["O", 0.0745, 0.2901, 0.167], ["Al", 0.0598, 0.7098, 0.2598], ["O", 0.8122, 0.7482, 0.6321], ["Be", 0.1269, 0.7846, 0.4839], ["O", 0.2516, 0.7623, 0.5644], ["Be", 0.1971, 0.3062, 0.3608], ["O", 0.2424, 0.1008, 0.8407], ["O", 0.2242, 0.0007, 0.6131], ["Al", 0.8912, 0.8077, 0.7504], ["Be", 0.8983, 0.0916, 0.6693], ["O", 0.1868, 0.435, 0.421], ["Be", 0.5317, 0.9174, 0.7309], ["Al", 0.8511, 0.5543, 0.1591], ["Be", 0.1925, 0.6941, 0.6719], ["Be", 0.8356, 0.2995, 0.3281], ["Be", 0.8938, 0.8003, 0.5371], ["O", 0.6419, 0.9942, 0.7387], ["O", 0.0992, 0.0673, 0.1964], ["O", 0.9012, 0.3194, 0.4655], ["O", 0.0854, 0.2675, 0.8891], ["Be", 0.2407, 0.2365, 0.8862], ["Al", 0.4262, 0.3637, 0.2896], ["O", 0.7863, 0.0814, 0.9105], ["O", 0.0852, 0.3267, 0.6286], ["O", 0.3683, 0.7561, 0.9463], ["O", 0.0284, 0.0568, 0.9572], ["Be", 0.006, 0.5641, 0.7116], ["O", 0.3148, 0.0162, 0.2818], ["O", 0.3966, 0.9316, 0.7144], ["O", 0.9167, 0.2208, 0.7577], ["Al", 0.9352, 0.333, 0.1305], ["Be", 0.7764, 0.9218, 0.1765], ["O", 0.5455, 0.4321, 0.5857], ["O", 0.1115, 0.6786, 0.4005], ["O", 0.228, 0.757, 0.7852], ["O", 0.8911, 0.9688, 0.1298], ["Be", 0.864, 0.4203, 0.5587], ["O", 0.6625, 0.9583, 0.5074], ["Be", 0.3183, 0.8997, 0.591], ["Al", 0.1754, 0.9638, 0.2794], ["Be", 0.0469, 0.1825, 0.2575], ["O", 0.6077, 0.813, 0.3478], ["Be", 0.3191, 0.4804, 0.072], ["Be", 0.7658, 0.2468, 0.5128], ["O", 0.8382, 0.4082, 0.2295], ["O", 0.3235, 0.2371, 0.0203], ["Al", 0.6519, 0.6992, 0.7932], ["O", 0.8465, 0.6407, 0.0198], ["O", 0.4086, 0.2693, 0.4195], ["O", 0.3951, 0.5909, 0.7442], ["O", 0.7163, 0.1348, 0.1498], ["O", 0.7303, 0.5783, 0.476], ["O", 0.61, 0.6703, 0.9459], ["O", 0.6968, 0.2965, 0.8063], ["O", 0.8605, 0.265, 0.0124], ["Be", 0.7852, 0.2525, 0.7145], ["O", 0.9226, 0.6442, 0.2675], ["Al", 0.4696, 0.6609, 0.0109], ["Al", 0.3833, 0.4619, 0.8331], ["Al", 0.3774, 0.725, 0.4731], ["Be", 0.7384, 0.9013, 0.4021], ["O", 0.9753, 0.4851, 0.0692], ["Al", 0.9761, 0.5881, 0.9303], ["O", 0.2787, 0.274, 0.2579], ["O", 0.2606, 0.3699, 0.8324], ["O", 0.9678, 0.6834, 0.802], ["Al", 0.9378, 0.1701, 0.9088], ["Be", 0.4314, 0.5818, 0.259], ["O", 0.5351, 0.7818, 0.7536], ["Al", 0.719, 0.1842, 0.0061], ["O", 0.0249, 0.4665, 0.8262], ["O", 0.8379, 0.807, 0.4166], ["O", 0.5691, 0.2264, 0.9844], ["Al", 0.2162, 0.2902, 0.119], ["O", 0.1314, 0.9141, 0.4179], ["O", 0.5163, 0.4916, 0.3346], ["O", 0.4021, 0.5226, 0.9782], ["Al", 0.7404, 0.7451, 0.9943], ["Be", 0.1522, 0.0234, 0.912], ["O", 0.4832, 0.238, 0.2009], ["O", 0.1127, 0.6459, 0.988], ["Al", 0.0423, 0.9633, 0.0887], ["O", 0.7638, 0.8061, 0.8538], ["O", 0.9078, 0.196, 0.2552], ["Be", 0.4559, 0.2286, 0.0653], ["O", 0.7545, 0.9936, 0.2968], ["O", 0.34, 0.6508, 0.3451], ["Be", 0.1102, 0.5367, 0.0847], ["Be", 0.7891, 0.607, 0.6166], ["Be", 0.0283, 0.3197, 0.7655], ["Al", 0.0234, 0.2392, 0.5127], ["Be", 0.7582, 0.9886, 0.814], ["O", 0.756, 0.3547, 0.6122], ["Be", 0.58, 0.2941, 0.8697], ["O", 0.4128, 0.8791, 0.4874], ["Al", 0.7988, 0.6616, 0.3621], ["O", 0.7169, 0.2404, 0.3852], ["O", 0.0197, 0.8321, 0.5833], ["O", 0.3565, 0.476, 0.199], ["O", 0.1606, 0.9045, 0.9827], ["O", 0.4761, 0.6307, 0.5328], ["Be", 0.6888, 0.0311, 0.6172], ["O", 0.1439, 0.5882, 0.2048], ["Be", 0.1408, 0.4004, 0.8983]]}, "run_times": ["r²SCAN and HSE06 on the channel in our DFT code, 2 runs (3 to 12 atoms): 8 to 30 s each on 16 vCPUs (AMD EPYC, Intel Xeon).", "melt, quench and vibrations of the glass with PET-MAD, 6 runs (135 atoms): 2,128 to 3,064 s each on 4 vCPUs (AMD EPYC).", "r²SCAN relaxation of the glass in our DFT code, 6 runs (135 atoms): 170 to 282 s each on 16 vCPUs (AMD EPYC, Intel Xeon).", "levels of the glass in our DFT code, once with HSE06 and twice with dielectric-dependent PBE0, 6 runs (135 atoms): 142 to 281 s each on 16 vCPUs (AMD EPYC, Intel Xeon).", "melt and quench of the film with PET-MAD, 16 runs (156 atoms): 2,187 to 2,995 s each on 4 vCPUs (AMD EPYC).", "relaxation of the sheet on the film with PET-MAD and D3, 16 runs (192 atoms): 535 to 878 s each on 4 vCPUs (AMD EPYC).", "r²SCAN+rVV10 relaxation of the stack in our DFT code, 16 runs (192 atoms): 55 to 105 s each on 16 vCPUs (AMD EPYC, Intel Xeon)."]}